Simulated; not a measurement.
{"formula": "Tl3V5O14", "space_group": "P31m", "property": "elastic stiffness", "method": {"name": "r²SCAN, from the stresses under strains of about 1% with the atoms relaxed, at 0 K", "program": "dft", "known_error": "In our tests of r²SCAN on semiconductors and insulators without moments, the bulk modulus was typically 6% from the measured one (167 crystals), and the shear modulus 4%, mostly too high (57)."}, "notes": ["The constants are the independent ones, in Voigt's notation, with x along a and y in the plane of a and b.", "The first three moduli are a polycrystal's, as Hill's means of Reuss's and Voigt's bounds, and they give the sound speeds and the Debye temperature. The hydrostatic bulk modulus is a single crystal's, in the limit of zero pressure. The minimum conductivity is Cahill's estimate of what vibrations alone would carry in the same solid fully disordered, at high temperature, and isn't the crystal's.", "An elastically stable crystal can still have unstable vibrations.", "The values leave out spin–orbit coupling.", "The remaining notes are on the crystal's structure and ground state.", "In our tests on thirteen oxides of pentavalent V, the gap in r²SCAN was from 13% narrower than the measured one to 30% wider, and more often wider."], "caution": "Some of these results are doubtful; see the notes after them.", "values": {"bulk_modulus_GPa": 44.0, "shear_modulus_GPa": 21.5, "young_modulus_GPa": 55.5, "poisson_ratio": 0.29, "elastically_stable": true, "elastic_constants_GPa": {"C11": 139, "C12": 74.9, "C13": 25.5, "C33": 26.1, "C44": 16.0, "C15": 0.7}, "density_g_per_cm3": 5.36, "hydrostatic_bulk_modulus_GPa": 26.1, "bulk_modulus_bounds_GPa": [26.1, 61.9], "shear_modulus_bounds_GPa": [18.2, 24.8], "universal_anisotropy_index": 3.2, "bulk_over_shear_modulus": 2.04, "young_moduli_along_x_y_z_GPa": [92.7, 92.7, 20.0], "linear_compressibilities_along_x_y_z_per_TPa": [0.14, 0.14, 38.0], "longitudinal_sound_speed_km_per_s": 3.68, "transverse_sound_speed_km_per_s": 2.0, "mean_sound_speed_km_per_s": 2.24, "debye_temperature_K": 268, "minimum_lattice_thermal_conductivity_W_per_m_K": 0.69}, "structure": {"cell": {"a": 8.685, "c": 5.183}, "sites": [["Tl", "3c", 0.3889, 0, 0], ["V", "2b", "1/3", "2/3", 0.4713], ["V", "3c", 0.7719, 0, 0.4792], ["O", "2b", "1/3", "2/3", 0.7857], ["O", "3c", 0.1676, 0, 0.409], ["O", "3c", 0.7539, 0, 0.7856], ["O", "6d", 0.1688, 0.7072, 0.3558]], "relaxed_in": "r²SCAN", "starting_structure": "a measured one from the Crystallography Open Database"}, "ground_state": {"method": "r²SCAN", "program": "dft", "energy_above_hull_meV_per_atom": 0, "magnetic_order": "none"}, "notes_on_the_results": {"notes": ["The crystal is so anisotropic that its polycrystal's moduli are only a rough guide."]}, "run_times": {"this_property": ["r²SCAN relaxation in a fixed cell for the elastic constants, 5 runs (22 atoms, 81 k-points): from 14 s (1 step) to 61 s (7 steps) on 16 vCPUs (AMD EPYC), summing to 4.0 min."]}}